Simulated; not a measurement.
{"formula": "Sc3HfZn8", "space_group": "P3m1", "property": "magnetic ground state among collinear orders", "method": {"name": "r²SCAN", "program": "dft", "known_error": "On metals with no moment on V to Ni or in an f shell in our tests, it told rightly whether a magnet has a net moment or is an antiferromagnet in 4 of 7, gave moments to 7 of 18 that have no magnetic order, and made weak magnets' moments several times too large. Its competing phases and elements may have used any of our builds. Put on one zero, their energies agreed within 0.13 meV per atom in nine of ten, but about one magnetic run in fifty ended in another state."}, "notes": ["The moments are spins alone, and a site's is that within a sphere whose radius is about 0.4 of its atom's shortest bond.", "A label such as Sc1 counts that element's sites, in the structure's order.", "The values with spin–orbit coupling rest on a further run, with no atom moved and the spins started along c. All the others leave it out.", "The polarisation is averaged over about 0.1 eV.", "r²SCAN can give a metal moments that are too large, or that the real one lacks, and can choose the wrong order."], "caution": "Some of these results are doubtful; see the notes after them.", "structure": {"cell": {"a": 5.209, "c": 8.387}, "sites": [["Sc", "1a", 0, 0, 0], ["Sc", "1a", 0, 0, 0.3772], ["Sc", "1b", "1/3", "2/3", 0.5067], ["Hf", "1b", "1/3", "2/3", 0.8757], ["Zn", "1c", "2/3", "1/3", 0.438], ["Zn", "1c", "2/3", "1/3", 0.9381], ["Zn", "3d", 0.4954, 0.5046, 0.1876], ["Zn", "3d", 0.8373, 0.1627, 0.6908]], "relaxed_in": "r²SCAN", "starting_structure": "a calculated one from the Alexandria database"}, "values": {"magnetic_order": "ferromagnetic", "kind_of_order_is_decided_in_this_method": true, "net_moment_μB_per_formula_unit": 2.1, "magnetisation_T": 0.12, "site_moments_μB": {"Sc1": 0.4, "Sc2": 0.06, "Sc3": 0.24, "Hf": 0.56}, "spin_polarisation_at_fermi_level_percent": 7, "with_spin_orbit": {"sizes_of_spin_moments_μB": {"Sc": {"from": 0.08, "to": 0.4}, "Hf": 0.57}, "net_spin_moment_μB_per_formula_unit": 2.2}, "without_it_on_the_same_k_points": {"sizes_of_spin_moments_μB": {"Sc": {"from": 0.08, "to": 0.41}, "Hf": 0.58}, "net_spin_moment_μB_per_formula_unit": 2.22}, "list_of_orders": [{"order": "parallel spins", "energy_meV_per_magnetic_atom": 0}, {"order": "spins opposed in none of the Hf–Sc1 pairs at 3.18 Å, all of the Sc1–Sc3 pairs at 5.21 Å and none of the Sc3–Sc3 pairs at 5.21 Å", "energy_meV_per_magnetic_atom": 11.9}, {"order": "spins opposed in 1/3 of the Hf–Sc1 pairs at 3.18 Å, 2/3 of the Sc1–Sc3 pairs at 5.21 Å and 2/3 of the Sc3–Sc3 pairs at 5.21 Å (0.2 μB on Sc)", "energy_meV_per_magnetic_atom": 15.1}]}, "ground_state": {"method": "r²SCAN", "program": "dft", "energy_above_hull_meV_per_atom": 29}, "notes_on_the_results": {"notes": ["By their coarse meshes of k-points, the list's energies can be several meV off.", "This is the lowest state found from 17 collinear starts. The list's distances and energies, per magnetic atom, are from rougher runs with fewer k-points, on the structure relaxed from parallel spins. With the full k-points, and relaxed only where that promised a gain, the best other state lies 11.2 meV per magnetic atom higher. The list leaves out further states, from +16.4 up. The atoms that count as magnetic here are 1/3 of the Sc and all of the Hf."]}}